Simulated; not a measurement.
{"material": "ScPt₃ on GaN(0001)", "family": "contacts to nitride semiconductors", "design": {"semiconductor": "GaN", "face": "(0001)", "contact": "ScPt3"}, "name": "ScPt₃ on GaN(0001)", "semiconductor": "GaN", "semiconductor_face": "(0001)", "contact": "ScPt3", "contact_structure": "relaxed from COD 1523300", "contact_space_group": "Pm-3m", "spin": "none, so any magnetic order is left out", "terminating_element": null, "segregated_element": null, "method": "Periodic cells of alternating semiconductor and contact, each with two interfaces and its own orientation of the contact, which takes the strain. The learned potential PET-MAD chose each cell's endings and arrangement. Our DFT code then relaxed all but the semiconductor's middle in r²SCAN (PAW, 480 eV). A barrier joins r²SCAN's Fermi level to the bulk's HSE06 band edges through the electrostatic potential in that middle, with spin–orbit coupling in the valence edge. It is the named face's, and the interface energy is the mean of that face's and the opposite one's. The interface energy is against the bulk semiconductor and the strained contact, whose strain energy is the learned potential's, at the chemical potentials given, which are in the middle of any range that is left free, and against the pure element for any added atoms. That with no reservoir has each cell at the potentials that favour it least, of those that the two crystals allow. A relaxation has settled once its forces are under 0.12 eV/Å and the next step promises under 0.03 eV, or once they are under 0.35 eV/Å and two steps have gained under 0.03 eV.", "check_against_measurements": {"summary": "This method failed its comparison with measurements on such contacts. Against published electron barriers of 13 contacts on GaN and AlN, it was 1.16 eV off (root mean square), though studies of n-type and p-type layers differ by more than that among themselves. Within one study, the difference between two contacts was 1.00 eV off, which is worse than the 0.42 eV of predicting none. AlGaN₂, BN, most compounds and interface energies are unchecked. That comparison came before the search was made to favour stoichiometric faces, and a rerun of most of its cases was still worse than predicting none. The calculated gaps of GaN and AlN are 3.15 and 5.61 eV, against a measured 3.43 (Liu et al., MRS Proceedings) and 6.02 (Physical Review B 82, 075208, 2010). So these values are this method's, and aren't known to be a real contact's.", "properties": {}}, "notes": ["with one cell, the barrier is that of the arrangement found, and another search could give a different one", "on this polar face the barrier is rough, as the potential's slope in the semiconductor's middle is followed in a straight line to the face", "every interface is clean and at 0 K; the search lets the outer 3 to 4 Å of each crystal mix, which for a reactive metal can take up most or all of the contact, as that may be only 11 Å thick", "the search is short and can miss the lowest arrangement, and the barriers have no image lowering or band bending", "the k-mesh is shifted to leave out the zone's centre, so states at a band's very edge aren't sampled; a negative barrier means that the Fermi level lies in the band, and its size is rough", "VASP supplied the band edges' small steps from the k-mesh to the true extrema, and the spin–orbit shift", "in choosing the cells, any more or less N than a stoichiometric face has was priced at whichever end of the semiconductor's range of chemical potentials favours it least", "the search could add or remove outer atoms, so the element that meets the contact needn't be the one that usually ends this face"], "electron_barrier_eV": 1.54, "hole_barrier_eV": 1.62, "hse06_band_gap_eV": 3.15, "interface_energy_J_per_m2": 1.4, "interface_energy_with_no_reservoir_J_per_m2": 2.08, "values_are": "means over the cells", "cells_without_a_result": 0, "barrier_standard_error_eV": 0.27, "barrier_standard_error_is": "from the 0.27 eV by which such a contact's cells usually scatter", "chemical_potentials_against_the_elements_eV": {"Ga": -0.65, "N": -0.65, "Sc": -2.26, "Pt": -0.75}, "cells": [{"contact_face": "(111)", "contact_strains_percent": [-1.8, -1.8], "area_angstrom2": 26.4, "formula": "Ga27N27Pt15Sc6", "electron_barrier_eV": 1.54, "hole_barrier_eV": 1.62, "interface_energy_J_per_m2": 1.4, "rough_electron_barrier_at_the_opposite_face_eV": 1.84, "k_mesh": [6, 6, 1], "largest_force_eV_per_angstrom": 0.083, "relaxation_settled": true, "thickest_mixed_layer_angstrom": 0.0, "contact_atoms": 21, "contact_atoms_over_3.6_angstrom_from_the_semiconductors": 16, "structure_from_the_learned_potential": {"lattice_angstrom": [[0.0, 5.523, 0.0], [-4.783, -2.761, 0.0], [-1.604, -0.905, 36.721]], "species": ["Sc", "Pt", "Pt", "Pt", "Sc", "N", "N", "N", "Ga", "Ga", "Ga", "N", "N", "N", "Ga", "Ga", "Ga", "N", "N", "N", "Ga", "Ga", "Ga", "N", "N", "N", "Ga", "Ga", "Ga", "N", "N", "N", "Ga", "Ga", "Ga", "N", "N", "N", "Ga", "Ga", "Ga", "N", "N", "N", "Ga", "Ga", "Ga", "N", "N", "N", "Ga", "Ga", "Ga", "N", "N", "Ga", "Ga", "Ga", "N", "Sc", "Pt", "Pt", "Pt", "Pt", "Pt", "Pt", "Sc", "Pt", "Pt", "Sc", "Pt", "Pt", "Pt", "Sc", "Pt"], "cartesian_positions_angstrom": [[-3.182, 3.662, -13.845], [-0.796, 2.25, -14.257], [-3.155, 0.913, -14.26], [-0.817, -0.464, -14.263], [-4.778, 0.92, -11.989], [-4.761, 2.674, -10.729], [-1.525, 2.819, -10.728], [-3.268, 0.028, -10.726], [-1.676, -0.863, -10.048], [-0.004, 1.737, -10.048], [-3.092, 1.886, -10.046], [-1.605, -0.909, -8.093], [-4.783, -0.937, -8.093], [-3.169, 1.848, -8.092], [-4.778, 2.752, -7.459], [-1.583, 2.769, -7.459], [-3.195, 0.005, -7.46], [-3.19, 0.001, -5.509], [0.002, -0.003, -5.509], [-1.59, 2.764, -5.509], [0.002, 1.84, -4.869], [-1.593, -0.919, -4.869], [-3.185, 1.842, -4.869], [0.0, 1.841, -2.917], [-1.594, -0.92, -2.917], [-3.188, 1.841, -2.917], [-3.188, 0.0, -2.277], [0.0, 0.0, -2.277], [-1.594, 2.761, -2.277], [-3.188, 0.0, -0.32], [0.0, 0.0, -0.32], [-1.594, 2.761, -0.32], [0.0, 1.841, 0.32], [-1.594, -0.92, 0.32], [-3.188, 1.841, 0.32], [0.0, 1.841, 2.277], [-1.594, -0.92, 2.277], [-3.188, 1.841, 2.277], [-3.188, 0.0, 2.917], [0.0, 0.0, 2.917], [-1.594, 2.761, 2.917], [-3.19, -0.001, 4.864], [-0.002, -0.001, 4.881], [-1.596, 2.76, 4.877], [0.005, 1.846, 5.507], [-1.605, -0.918, 5.507], [-3.188, 1.831, 5.507], [0.01, 1.853, 7.464], [-1.616, 4.607, 7.464], [-3.186, 1.82, 7.465], [-3.192, -0.001, 8.159], [-0.003, -0.001, 8.049], [-1.597, 2.761, 8.076], [-0.004, -0.002, 9.963], [-1.598, 2.759, 10.013], [-3.212, 1.919, 10.719], [-1.518, 4.578, 10.719], [-0.062, 1.781, 10.72], [-3.192, -0.002, 10.221], [-3.194, -0.005, 13.172], [-0.83, 4.128, 13.101], [-0.797, 1.403, 13.102], [-3.173, 2.737, 13.103], [-2.385, 1.368, 15.49], [-4.788, 0.008, 15.491], [-2.408, -1.394, 15.491], [-0.005, -0.007, 15.423], [-3.993, 1.38, 17.808], [-3.996, -1.391, 17.809], [-1.6, 2.754, 17.869], [-1.594, -0.007, 17.809], [-0.792, 1.365, 20.165], [-0.799, 4.149, 20.163], [-3.194, -0.005, 20.082], [-3.206, 2.752, 20.163]]}, "structure_relaxed_in_r2scan": {"lattice_angstrom": [[0.0, 5.523, 0.0], [-4.783, -2.761, 0.0], [-1.587, -0.911, 36.768]], "species": ["Sc", "Pt", "Pt", "Pt", "Sc", "N", "N", "N", "Ga", "Ga", "Ga", "N", "N", "N", "Ga", "Ga", "Ga", "N", "N", "N", "Ga", "Ga", "Ga", "N", "N", "N", "Ga", "Ga", "Ga", "N", "N", "N", "Ga", "Ga", "Ga", "N", "N", "N", "Ga", "Ga", "Ga", "N", "N", "N", "Ga", "Ga", "Ga", "N", "N", "N", "Ga", "Ga", "Ga", "N", "N", "Ga", "Ga", "Ga", "N", "Sc", "Pt", "Pt", "Pt", "Pt", "Pt", "Pt", "Sc", "Pt", "Pt", "Sc", "Pt", "Pt", "Pt", "Sc", "Pt"], "cartesian_positions_angstrom": [[-3.177, 3.694, -14.165], [-0.803, 2.271, -14.299], [-3.144, 0.938, -14.293], [-0.809, -0.421, -14.289], [-4.782, 0.918, -11.991], [-4.772, 2.669, -10.713], [-1.52, 2.814, -10.713], [-3.27, 0.034, -10.715], [-1.679, -0.867, -10.044], [-0.004, 1.736, -10.045], [-3.096, 1.886, -10.045], [-1.607, -0.912, -8.087], [-4.783, -0.938, -8.088], [-3.172, 1.846, -8.088], [-4.781, 2.751, -7.461], [-1.586, 2.765, -7.461], [-3.196, 0.003, -7.461], [-3.191, 0.001, -5.504], [0.001, -0.004, -5.504], [-1.591, 2.762, -5.504], [0.0, 1.839, -4.872], [-1.595, -0.92, -4.872], [-3.187, 1.841, -4.872], [0.0, 1.841, -2.917], [-1.594, -0.92, -2.917], [-3.188, 1.841, -2.917], [-3.188, 0.0, -2.277], [0.0, 0.0, -2.277], [-1.594, 2.761, -2.277], [-3.188, 0.0, -0.32], [0.0, 0.0, -0.32], [-1.594, 2.761, -0.32], [0.0, 1.841, 0.32], [-1.594, -0.92, 0.32], [-3.188, 1.841, 0.32], [0.0, 1.841, 2.277], [-1.594, -0.92, 2.277], [-3.188, 1.841, 2.277], [-3.188, 0.0, 2.917], [0.0, 0.0, 2.917], [-1.594, 2.761, 2.917], [-3.191, -0.001, 4.86], [-0.002, -0.001, 4.877], [-1.597, 2.76, 4.874], [0.005, 1.846, 5.507], [-1.606, -0.918, 5.507], [-3.19, 1.83, 5.507], [0.01, 1.851, 7.46], [-1.618, 4.606, 7.46], [-3.19, 1.819, 7.46], [-3.193, -0.003, 8.159], [-0.005, -0.002, 8.058], [-1.6, 2.759, 8.075], [-0.008, -0.003, 9.971], [-1.602, 2.758, 10.006], [-3.212, 1.912, 10.726], [-1.528, 4.573, 10.73], [-0.067, 1.788, 10.726], [-3.196, -0.004, 10.197], [-3.192, -0.008, 13.189], [-0.828, 4.139, 13.114], [-0.78, 1.395, 13.114], [-3.172, 2.723, 13.111], [-2.373, 1.363, 15.497], [-4.78, 0.014, 15.491], [-2.405, -1.396, 15.493], [0.005, -0.007, 15.42], [-3.98, 1.382, 17.827], [-3.983, -1.38, 17.823], [-1.59, 2.763, 17.827], [-1.587, -0.001, 17.824], [-0.781, 1.393, 20.162], [-0.788, 4.162, 20.161], [-3.18, 0.012, 20.127], [-3.184, 2.775, 20.165]]}}], "notes_on_the_results": {"notes": ["the search could add or remove atoms at the chemical potentials given, as if from a reservoir, and the interface energy includes what that gained; had the two crystals been their only source, with pure elements left over, the same cells would give 2.08 J/m², or less if those elements reacted in turn"]}, "run_times": ["structure search with the learned potential PET-MAD, 2 runs (75 to 130 atoms): 437 to 587 s each on 16 vCPUs (AMD EPYC, Intel Xeon).", "r²SCAN relaxation in our DFT code (75 atoms): 151 s on 16 vCPUs (AMD EPYC).", "r²SCAN single point in our DFT code (75 atoms): 161 s on 16 vCPUs (AMD EPYC)."]}